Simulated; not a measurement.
{"formula": "C16H14N2OS2", "space_group": "C2", "property": "relaxed structure and formation energy", "method": {"name": "r²SCAN+rVV10", "program": "dft", "known_error": "On molecular and organic crystals with hydrogen in our tests, none with a Hubbard U, it put 14 formation energies 0.1 eV per atom below their measured enthalpies, and made volumes 5% too small, on average. Its competing phases and elements may have used any of our builds. Put on one zero, their energies agreed within 0.13 meV per atom in nine of ten, but about one magnetic run in fifty ended in another state."}, "notes": ["The hull is built from a list of measured and predicted phases of these elements, in the same method. Most of those were relaxed by a learned potential and then loosely by DFT, which in a few left the potential's cell as it was.", "The formation energy leaves out zero-point energy, which matters with so much hydrogen.", "The cohesive energy is relative to free atoms, and not to free molecules.", "An organic compound can lie far above the hull and still keep, since its bonds change only over high barriers.", "The groups are judged by their atoms' distances, and leave out bonds to metals.", "A label such as C1 counts that element's sites, in the structure's order.", "The formation energy is relative to graphite, H₂ molecules, O₂ molecules, N₂ molecules and orthorhombic S₈.", "Our list of phases has no other structure of this formula, so none was compared.", "In a crystal of molecules, the gap in r²SCAN+rVV10 was typically 35 to 45% narrower than by G₀W₀ in our tests."], "values": {"formation_energy_eV_per_atom": 0.021, "energy_above_hull_meV_per_atom": 270, "cohesive_energy_eV_per_atom": 4.97, "band_gap_eV": 2.07, "gap_is_direct": false, "least_direct_gap_eV": 2.12, "density_g_per_cm3": 1.36, "volume_Å3_per_atom": 10.99, "magnetic_order": "none", "covalent_groups_of_non_metals_per_formula_unit": {"C16H14N2OS2": 1}, "dimensions_of_bonding": 0, "is_polar": true, "nearest_neighbours_Å": {"C–H": 1.08, "C–N": 1.16, "C–O": 1.22, "C–C": 1.38, "C–S": 1.73}, "neighbours": {"C1": "3 H at 1.09 Å and 1 C at 1.50 Å", "C2 and C8": "1 N at 1.16 Å and 1 C at 1.41 to 1.42 Å (N–C–C 178 to 179°)", "C3, C11 and C13": "3 C at 1.39 to 1.52 Å", "C4, C6, C7, C9 and C10": "1 H at 1.08 to 1.09 Å and 2 C at 1.38 to 1.41 Å (C–C–C 120 to 128°)", "C5": "3 C (1 at 1.38, 1 at 1.41 and 1 at 1.42 Å)", "C12 and C15": "3 H at 1.09 Å and 1 S at 1.81 Å", "C14": "1 O at 1.22 Å and 2 C at 1.47 and 1.52 Å", "C16": "1 C at 1.39 Å and 2 S at 1.73 Å", "H1, H2, H3, H4, H5, H6, H7, H8, H9, H10, H11, H12, H13 and H14": "1 C at 1.08 to 1.09 Å", "O": "1 C at 1.22 Å", "N1 and N2": "1 C at 1.16 Å", "S1 and S2": "2 C at 1.73 to 1.81 Å (103° apart)"}, "lowest_mixture_of_other_formulas": [{"formula": "C", "share_of_atoms": 0.429}, {"formula": "(NH4)2S", "space_group": "Fm-3m", "share_of_atoms": 0.236, "formation_energy_eV_per_atom": -0.377, "structure_is_from": "OQMD"}, {"formula": "CH4", "space_group": "I-43m", "share_of_atoms": 0.143, "formation_energy_eV_per_atom": -0.258, "structure_is_from": "the Materials Project"}, {"formula": "(NH4)2S5", "space_group": "P2_1/c", "share_of_atoms": 0.107, "formation_energy_eV_per_atom": -0.3, "structure_is_from": "the Materials Project"}, {"formula": "H2O", "space_group": "R-3", "share_of_atoms": 0.086, "formation_energy_eV_per_atom": -1.067, "structure_is_from": "the Materials Project"}], "energy_above_that_mixture_meV_per_atom": 270}, "structure": {"cell": {"a": 15.82, "b": 10.487, "c": 9.698, "beta": 107.09}, "sites": [["C", "4c", -0.0101, 0, 0.2863], ["C", "4c", 0.0331, 0.4237, 0.6988], ["C", "4c", 0.0515, 0.9189, 0.233], ["C", "4c", 0.0678, 0.7915, 0.2756], ["C", "4c", 0.1021, 0.3365, 0.7593], ["C", "4c", 0.0948, 0.9696, 0.1386], ["C", "4c", 0.1251, 0.7175, 0.226], ["C", "4c", 0.1275, 0.2591, 0.6583], ["C", "4c", 0.1385, 0.3342, 0.9075], ["C", "4c", 0.1537, 0.8975, 0.0906], ["C", "4c", 0.1695, 0.7699, 0.1342], ["C", "4c", 0.1891, 0.6014, 0.6261], ["C", "4c", 0.2099, 0.2602, -0.0107], ["C", "4c", 0.2321, 0.6906, 0.0858], ["C", "4c", 0.2273, 0.3969, 0.3776], ["C", "4c", 0.2311, 0.2554, 0.1383], ["H", "4c", 0.0616, 0.0413, 0.8039], ["H", "4c", 0.0259, 0.0791, 0.3511], ["H", "4c", 0.0343, 0.7496, 0.3474], ["H", "4c", 0.0427, 0.9458, 0.6479], ["H", "4c", 0.0819, 0.0677, 0.1032], ["H", "4c", 0.1087, 0.3984, 0.9678], ["H", "4c", 0.1365, 0.6187, 0.2582], ["H", "4c", 0.1249, 0.5793, 0.5507], ["H", "4c", 0.1869, 0.9403, 0.0187], ["H", "4c", 0.2295, 0.6517, 0.5702], ["H", "4c", 0.1801, 0.4465, 0.4203], ["H", "4c", 0.2333, 0.9651, 0.6615], ["H", "4c", 0.2229, 0.5144, 0.6741], ["H", "4c", 0.232, 0.8352, 0.5391], ["O", "4c", 0.2401, 0.5756, 0.106], ["N", "4c", 0.0228, 0.4962, 0.3507], ["N", "4c", 0.1464, 0.1981, 0.5721], ["S", "4c", 0.166, 0.6962, 0.7661], ["S", "4c", 0.1573, 0.3095, 0.2265]], "relaxed_in": "r²SCAN+rVV10", "before_relaxation": {"source": "a measured one from the Crystallography Open Database", "space_group": "C2", "cell": {"a": 16.605, "b": 10.76, "c": 9.905, "beta": 110.09}, "sites": [["C", "4c", 0.0013, 0, 0.2746], ["C", "4c", 0.0327, 0.4189, 0.7073], ["C", "4c", 0.0592, 0.92, 0.2184], ["C", "4c", 0.066, 0.7931, 0.2394], ["C", "4c", 0.1041, 0.3375, 0.7699], ["C", "4c", 0.1061, 0.9749, 0.1419], ["C", "4c", 0.1194, 0.7223, 0.1895], ["C", "4c", 0.1268, 0.2623, 0.6694], ["C", "4c", 0.1438, 0.3391, 0.9155], ["C", "4c", 0.1602, 0.9056, 0.0927], ["C", "4c", 0.1681, 0.7792, 0.1171], ["C", "4c", 0.1815, 0.6197, 0.615], ["C", "4c", 0.2167, 0.2707, 0.0009], ["C", "4c", 0.2276, 0.704, 0.0693], ["C", "4c", 0.2342, 0.4098, 0.3794], ["C", "4c", 0.2396, 0.2679, 0.1477], ["H", "4c", 0.0052, 0.0808, 0.7689], ["H", "4c", 0.0267, 0.0081, 0.3771], ["H", "4c", 0.0341, 0.7544, 0.2882], ["H", "4c", 0.0539, 0.9612, 0.749], ["H", "4c", 0.1008, 0.0598, 0.1236], ["H", "4c", 0.1199, 0.3921, 0.9656], ["H", "4c", 0.1228, 0.6368, 0.2041], ["H", "4c", 0.1311, 0.5735, 0.562], ["H", "4c", 0.1916, 0.9443, 0.0428], ["H", "4c", 0.197, 0.6738, 0.5508], ["H", "4c", 0.1997, 0.4701, 0.4058], ["H", "4c", 0.2223, 0.9517, 0.647], ["H", "4c", 0.2278, 0.5632, 0.6595], ["H", "4c", 0.2391, 0.8558, 0.5405], ["O", "4c", 0.2346, 0.5904, 0.0871], ["N", "4c", 0.0237, 0.4854, 0.34], ["N", "4c", 0.144, 0.2052, 0.5868], ["S", "4c", 0.1602, 0.7106, 0.7509], ["S", "4c", 0.1681, 0.3202, 0.2304]]}}, "measured": ["The calculation began from the structure of COD 2217811 (Nirmala et al., Acta Crystallographica E, 2008, doi:10.1107/S1600536808004054)."], "notes_on_the_results": {"notes": ["DFT reaches this structure both by itself and after a learned potential has taken the relaxation's first steps. No distortion of lower symmetry was looked for, except any that an order of spins or orbitals brings, so the crystal may be unstable against one.", "Its volume ends 7% smaller than in the measured structure from which it began. The calculation leaves out thermal and zero-point expansion.", "The strongest bonds, judged by their lengths, form separate C₁₆H₁₄ON₂S₂ groups, and the shortest contact between those is H–H at 2.22 Å. Between atoms other than H it is N–N at 3.18 Å.", "No moments survive from a start with parallel spins.", "The band gap is indirect, from the zone-boundary point k = (0, 0, 0.5) to the zone-boundary point k = (1, 0, −0.5). The least direct gap lies at a point near k = (0.72, 0, −0.44). Here k is in the reciprocal axes of the conventional cell."]}, "run_times": {"relaxation_and_ground_state": ["The learned potential PET-MAD, first guess at the structure, which DFT may not use (70 atoms): 50 s on 4 vCPUs (Intel Xeon).", "r²SCAN+rVV10 single point, 2 runs (70 atoms, spin-polarised): 24 s (18 k-points) and 54 s (16 k-points) on 16 vCPUs.", "r²SCAN+rVV10 relaxation, 4 runs (70 atoms): from 25 s (8 k-points, 8 steps) to 55 s (18 k-points, 15 steps) on 16 vCPUs (AMD EPYC), summing to 2.5 min.", "r²SCAN+rVV10 single point with band energies, 2 runs (70 atoms, 18 k-points): 32 s (bands at 46 k-points) and 38 s (bands at 47 k-points) on 16 vCPUs (AMD EPYC).", "Together these used 83 vCPU-minutes."]}}